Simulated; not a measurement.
{"formula": "Ag6TeS2", "space_group": "C2/m", "property": "orbital make-up of the electronic states", "method": {"name": "r²SCAN+rVV10, with Löwdin's projections of the states", "program": "our DFT code", "known_error": "In our tests on 61 crystals, our DFT code and VASP agreed within 0.05 eV on a centre and 1 point on a share nine times in ten, but another choice of orbitals often changes a share by 10 to 60% of itself, and typically moves a centre by 0.1 eV, or by 0.3 for an early metal's d and 0.7 for a metal's p."}, "notes": ["Our DFT code projects the states on free atoms' orbitals, made orthogonal by Löwdin's method, and our own script averages over energy, so counts and shares are approximate.", "A shell's centre is the mean energy of the middle 80% of its filled states, over all its element's atoms, and its marks are the means around their 10% and 90% points. Its count includes its share of the bonds, so a formally empty shell has one too.", "Energies are from the Fermi level, and states are counted down to −12 eV, or −17 for Te 5s, Te 5p and S 3p. A shell may have gaps between its marks, so its centre is a mean and needn't be a level. Weight in a distant band can pull a mark far out, and the centre too.", "Densities of states are of both spins, and are converged to about 5%, except beside narrow peaks and in dips. Those at the Fermi level are averaged over about 0.1 eV, so beside a steep edge they take in its tail.", "The rest of the states lies in shells that aren't named, such as most elements' outer s, or in no orbital, as between the atoms. Most metals' empty p shells aren't projected on, so their neighbours' counts and shares take in part of that weight.", "These states are calculated without spin–orbit coupling, which would split Te 5p.", "The remaining notes are on the crystal's structure and ground state.", "r²SCAN+rVV10 puts Cu's and Ag's filled d levels too high, so such a compound's gap is typically 0.6 to 1.1 eV too narrow, and can close."], "caution": "The crystal's structure or ground state is in some doubt; see the notes after the results.", "structure": {"cell": {"a": 13.109, "b": 4.319, "c": 8.435, "beta": 114.26}, "sites": [["Ag", "4i", 0.0557, 0, 0.3444], ["Ag", "4i", 0.2951, 0, 0.4282], ["Ag", "4i", 0.356, 0, 0.8289], ["Te", "2a", 0, 0, 0], ["S", "4i", 0.1495, 0, 0.6639]], "relaxed_in": "r²SCAN+rVV10", "starting_structure": "a calculated one from the Alexandria database"}, "values": {"filled_shells": {"Ag 4d": {"electrons_per_atom": 9.8, "centre_eV": -4.64, "lower_mark_eV": -5.9, "upper_mark_eV": -3.2}, "Te 5s": {"electrons_per_atom": 1.8, "centre_eV": -11.87, "lower_mark_eV": -12.0, "upper_mark_eV": -7.9}, "Te 5p": {"electrons_per_atom": 4.8, "centre_eV": -3.05, "lower_mark_eV": -6.1, "upper_mark_eV": -0.9}, "S 3p": {"electrons_per_atom": 4.9, "centre_eV": -3.77, "lower_mark_eV": -6.4, "upper_mark_eV": -1.2}}, "states_at_the_fermi_level_per_eV_per_atom": 0.014, "mean_states_per_eV_per_atom_in_ranges_from_the_fermi_level": {"−1.5 to 0 eV": 0.33, "−0.3 to 0 eV": 0.058, "0 to 0.3 eV": 0.026, "0 to 1.5 eV": 0.22}, "shares_at_the_fermi_level_percent": {"Te 5p": 40, "S 3p": 21, "Ag 4d": 21, "Te 5s": 3, "the rest": 15}, "states_at_the_fermi_level_per_eV_per_atom_of_its_element": {"Ag 4d": 0.004, "Te 5s": 0.003, "Te 5p": 0.05, "S 3p": 0.013}}, "ground_state": {"method": "r²SCAN+rVV10", "program": "our DFT code", "energy_above_hull_meV_per_atom": 125, "magnetic_order": "none"}, "notes_on_the_results": {"notes": ["Within 1.5 eV of the Fermi level the density of states, per eV and atom and averaged over about 0.1 eV, is highest (0.77) at −0.95 eV. Within 1.5 eV of the Fermi level it is lowest (0.009) at +0.05 eV.", "The remaining notes are on the crystal's structure and ground state.", "Another structure of this formula, one from Alexandria in space group C2/c, lies 94 meV per atom below the crystal."]}, "run_times": {"this_property": ["Our DFT code, r²SCAN+rVV10 single point with density of states (9 atoms, 405 k-points, 2,304-point k-mesh for the density of states): 51 s on 16 vCPUs (AMD EPYC)."]}}